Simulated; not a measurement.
{"formula": "CuAu4Zn7", "space_group": "P-1", "property": "plasma frequency and Fermi velocity", "method": {"name": "r²SCAN", "program": "The DFT code and BoltzTraP2 26.3.1", "known_error": "In our tests on 28 metals, its plasma frequencies missed the measured ones by 13% in the median and were mostly too high, most of all in the magnets Fe and FeSn, at 1.7 and 2.6 times the measured."}, "notes": ["BoltzTraP2 interpolated the bands from 4996 irreducible k-points. The sums over the Fermi surface are at 300 K, without spin–orbit coupling. The plasma frequency is Drude's, unscreened. All electrons are taken to have one mean free path λ, which isn't calculated. Correlations that make electrons heavier are left out."], "values": {"plasma_frequency_eV": 6.53, "rms_fermi_velocity_1e5_m_per_s": 10.5, "resistivity_times_mean_free_path_1e-16_ohm_m2": 12.9, "lowest_plasma_frequency_eV": 5.76, "highest_plasma_frequency_eV": 7.11, "resistivity_times_mean_free_path_along_best_axis_1e-16_ohm_m2": 11.2, "resistivity_times_mean_free_path_along_worst_axis_1e-16_ohm_m2": 15.5}, "structure": {"cell": {"a": 4.979, "b": 5.443, "c": 7.173, "alpha": 108.2, "beta": 100.03, "gamma": 94.01}, "sites": [["Cu", "1a", 0, 0, 0], ["Au", "2i", 0.2267, 0.375, 0.6826], ["Au", "2i", 0.2903, 0.9292, 0.3145], ["Zn", "1c", 0, 0.5, 0], ["Zn", "2i", 0.1907, 0.8579, 0.6623], ["Zn", "2i", 0.2728, 0.4308, 0.3313], ["Zn", "2i", 0.4766, 0.2372, 0.0071]], "relaxed_in": "r²SCAN", "starting_structure": "a calculated one from the Alexandria database"}, "ground_state": {"method": "r²SCAN", "program": "dft", "energy_above_hull_meV_per_atom": 37, "magnetic_order": "none"}, "notes_on_the_results": {"notes": ["The plasma frequency is 7.11 eV at 14° from [101], 6.63 at 24° from [1−10] and 5.76 at 26° from [110], with a root mean square of 6.53. On their own k-mesh, these sums have 0.22 states per eV and atom at the Fermi level.", "The resistivity times λ is 11.2 × 10⁻¹⁶ Ω m² along [101], 12.7 at 20° from the normal to the ac plane and 15.5 at 26° from [11−1], with a harmonic mean of 12.9."]}, "run_times": {"this_property": ["r²SCAN single point with band energies, 12 runs (12 atoms, 280 k-points): from 23 s (bands at 242 k-points) to 42 s (bands at 999 k-points) on 16 vCPUs (AMD EPYC), summing to 6.8 min.", "BoltzTraP2, band interpolation and Boltzmann transport, 3 runs (12 atoms, 5 bands): from 12 s (242 irreducible k-points) to 19 s (1,850 irreducible k-points) on 4 vCPUs (AMD EPYC), summing to 44 s.", "BoltzTraP2, band interpolation and Boltzmann transport (12 atoms, 5 bands, 4,996 irreducible k-points): 56 s on 32 vCPUs (AMD EPYC).", "Together these used 2.4 vCPU-hours."]}}